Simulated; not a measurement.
{"defect": "a dangling bond on Si, backed by three Si", "passivant": "F", "place": "0.9 Å into the Si from interface 2, Si(001) under SiO₂", "stack": "SiO₂ on Si(001) (model 3)", "series": ["one dangling bond's passivants (at H110, a dangling bond on Si, backed by three Si) in a stack of SiO₂ on Si(001) (model 3), by the passivant", "F on the dangling bonds in a stack of SiO₂ on Si(001) (model 3)", "F, at the dangling bond that H110 leaves in a stack of SiO₂ on Si(001) (model 3), and in stacks of the same bonding, by the channel's share of Ge"], "model": "The clean cell has 208 atoms and is 10.9 × 10.9 Å in the plane. It repeats 18 Å of Si and 12 Å of amorphous SiO₂, with no vacuum. In the plane the Si has r²SCAN's lattice constant (a = 5.444 Å). The film is one small, fully bonded network of about 2.2 g/cm³, which stands in for the glass. The channel's atoms with one, two and three bonds to O number 2, 5 and 2 at interface 1, and 2, 5 and 0 at interface 2. The cell is one of 48 networks that were annealed by switching bonds under a model of springs, with six H atoms on chosen sorts of site. The learned potential PET-MAD relaxed the lowest, and r²SCAN chose among eight for a low energy, a clean gap, a small field in the channel and a usual density. The cell was aged until 47 anneals and pushes with PET-MAD proposed nothing that r²SCAN put 0.01 eV lower. r²SCAN then relaxed its atoms and its period. A real interface has many local structures, and this is only one. The disorder of so small a cell leaves a built-in field of about 0.5 V/nm in the film, in HSE06, which shifts its levels with depth.", "method": "Plane-wave PAW DFT in our DFT code, with waves that fade out about a cutoff of 510 eV and end at 561, the one k-point (¼, ¼, ¼) and 0.01 eV of Gaussian smearing. The meta-GGA r²SCAN and the screened hybrid HSE06 each relaxed all the atoms, at a fixed lattice. The learned potential PET-MAD, which knows no charge, relaxed 12 starts of the bare defect and 40 with the passivant, and proposed their forms. Rough neutral single points, and then the relaxed states' orbitals, suggested which charges could be stable with the Fermi level between about -1.6 and 2.7 eV on HSE06's scale below. No charge past ±4 was tried, nor past ±2 in a cell that differs from the clean one only by an O atom or an added H. r²SCAN relaxed the likeliest forms, and any that were built by rule, with the charge +1, 0 or −1 when bare and 0 with the passivant. In each charge that the passivated one held, it also relaxed any new form among the lowest two that another learned potential found from those forms and 32 or more distortions. For the passivated defect that search had two rounds, whose starts and forms are counted together, repeats included. The second had more and other distortions, and handed up to twice as many forms to r²SCAN. HSE06 relaxed the lowest of them, and further starts. Each charge's lowest state was then solved again with a free spin and a search for lower electronic states. A charge counts only if it stays at the defect, and its periodic images are removed by this study's own solution of Komsa and Pasquarello's model for layered dielectrics. The single points are only of the charges that HSE06 holds. So small a cell can't show a shallow level. A layer's band edges are calculated apart, in the same functional on a k-mesh, and lined up by the potential at its inner atoms. They are the bulk material's, and lack a thin layer's confinement, though a monolayer's are those of the lone sheet. A crystal's have r²SCAN's shift from spin–orbit coupling, which nothing else has, and a glass's lie in the tails of its bands. No energy has vibrations or temperature.", "known_errors": "Against 10 measured activation energies of H₂'s reaction with dangling bonds and of the H's loss, with zero-point terms, HSE06 was 0.35 eV off on average (16% of their size). That missed our marks, but beat predicting no change between like cases. The others' mean misses were: HISS 0.36 eV (17%), r²SCAN 0.39 eV (18%). At the Si and Ge of a channel, its barriers counted from H₂ in the gas were on average 0.33 eV too low (21%), and its energies to free an H atom 0.48 eV too high (18%). Some of the measured barriers count from H₂ dissolved in the oxide, which could move that first error by 0.1 eV (6%) either way. Those are all in Si, SiGe, SiC or SiO₂, and no other material's, passivant's or step's energy was checked. r²SCAN's anharmonic X–H stretches were on average 2.6% from 12 measured ones, some of them on free surfaces. That failed our check, as it did no better between like cases than predicting no change. Against 10 measured levels of dangling bonds at Si and SiC under SiO₂, HSE06 was 0.58 eV off on average (28% of the gap). That failed our check, as it did no better between like cases than predicting no change. On Si its +1/0 levels were on average 0.31 eV too low (28%), and its 0/−1 levels 0.13 eV too high (12%). On SiC those of a C adatom over a second-layer C, which may not be the measured centre, were 2.01 eV too high (62%). Against 46 measured levels of main-group defects in bulk crystals, placed in the middle of such stacks' channels, HSE06 gave a value for 43, and was 0.13 eV off on average (7% of the gap). That missed our marks, but beat predicting no change between like cases. Against 24 measured levels of transition metals placed likewise, HSE06 was 0.18 eV off on average (13% of the gap). That passed our check. Against 9 measured levels in insulators, which are less surely assigned, HSE06 gave a value for 7, and was 0.54 eV off on average (8% of the insulator's calculated gap), mostly too low. That missed our marks, but beat predicting no change between like cases. Against 36 measured valence offsets at insulators, HSE06 was 0.73 eV off on average (36% of their size), mostly too low. That missed our marks, but beat predicting no change between like cases. HSE06's isotropic hyperfine couplings were a median of 22% from 9 measured ones. That missed our marks, but beat predicting no change between like cases. This stack's HSE06 barrier for holes from Si into amorphous SiO₂, as a mean over its interfaces, is 0.69 eV (15%) under the median of 4 laboratories' measurements. This stack's HSE06 barrier for electrons from the valence edge of Si into amorphous SiO₂, as a mean over its interfaces, is 0.55 eV (13%) under the median of 2 laboratories' measurements. A 4×4 k-mesh moved r²SCAN's formation energies of seven defects by up to 0.03 eV (about 1%) in a stack on Si that is 12 Å wide, and a Si vacancy's by 0.18 eV (about 5%) in one of 11 Å. The search for forms had one round unless the method says two, and it can miss a lower one, above all in a glass. After one round, a harder search put some charge over 0.1 eV lower in r²SCAN in 18 of 70 random defects, by 0.55 eV on average (19% of those formation energies) and up to 1.3. After two, a third round did so in 8 of 50 others, by 0.47 eV on average (23% of those formation energies) and up to 1.0. A state with fewer than two unpaired electrons had our DFT code's light search for lower electronic states, and its standard one lowered none of 180 such states. In 139 defects, VASP's r²SCAN levels on the same structures differed by 0.02 eV on average (0.8% of the first layer's HSE06 gap). In 73 cases drawn at random, a wider search from another seed found a passivated form over 0.1 eV lower in r²SCAN for 21, by up to 3.44 eV (74% of its binding energy). In 69 cases, VASP's r²SCAN binding energy on the same structures differed by 0.03 eV on average (0.5%).", "notes": ["The stack was built round an H atom at this site, so a larger passivant may have less room than one that was there as the insulator grew.", "In each charge the search preferred forms in which the passivant stays as a cap on that atom. One with other bonds can be lower.", "The lone interstitial: In HSE06's charge +1 it brings the new bonds Si55–F209 and Si61–F209. In HSE06's charge −1 it brings the new bond Si54–F209.", "Bare: At a level outside the gap of Si, one of the two charges would in time give its carrier to those bands. It stays at the defect here, since this thin cell's gap is wider or its own atoms hold it.", "With the passivant: No other charge was run, as no form had an orbital at the defect that could take one in that range. This cell can't show a shallow level."], "conventions": "Edges, levels and orbitals count from each functional's own valence edge of Si, where that layer comes nearest to the bare defect, though a lone interstitial inside that layer counts from the edge at its own place. A built-in field makes that edge vary with depth, which moves any energy that changes the charge. A binding energy is what it takes to remove the passivant, and a reaction energy is negative where passivation gives energy off. An energy at an edge or at mid-gap has the Fermi level there in Si, and each defect in its lowest held charge. Atoms keep their numbers in the clean stack, added ones follow those, and z runs across the layers. Each near atom is at its periodic image nearest the defect, so a bond may cross the cell's edge. An IAO charge is an atom's charge in our DFT code's intrinsic atomic orbitals.", "band_edges_eV": {"HSE06": {"Si": {"valence": 0.0, "conduction": 1.13}, "amorphous SiO₂": {"valence": -4.15, "conduction": 3.32}}, "HISS": {"Si": {"valence": 0.0, "conduction": 1.41}, "amorphous SiO₂": {"valence": -4.64, "conduction": 3.9}}, "TASK": {"Si": {"valence": 0.0, "conduction": 1.0}, "amorphous SiO₂": {"valence": -3.91, "conduction": 4.59}}, "r²SCAN": {"Si": {"valence": 0.0, "conduction": 0.76}, "amorphous SiO₂": {"valence": -3.55, "conduction": 2.81}}, "G₀W₀ from HSE06, in the bulk crystal, on HSE06's scale, with no like correction to the defect's levels": {"known_error": "G₀W₀'s edges aren't shown to be better than the hybrids'. It has no vertex terms or vibrations, its gap of Si is 1.41 eV, or 26% over the 1.12 measured at room temperature, and a start from r²SCAN made seven crystals' gaps 6 to 15% narrower.", "Si": {"valence": -0.55, "conduction": 0.86}}}, "binding_energy_eV": {"against a free F atom": {"with both in charge 0": {"HSE06": 5.49, "HISS": 5.61, "r²SCAN": 5.66}, "at the valence edge": {"HSE06": 5.49, "HISS": 5.61, "r²SCAN": 5.66}, "at mid-gap": {"HSE06": 5.49, "HISS": 5.61, "r²SCAN": 5.66}, "at the conduction edge": {"HSE06": 5.3, "HISS": 5.48, "r²SCAN": 5.57}}, "against interstitial F, as found at one place 8.1 Å into the Si": {"at the valence edge, where HSE06 gives that the charge +1": {"HSE06": 2.19, "r²SCAN": 2.37}, "at mid-gap, where HSE06 gives that the charge +1": {"HSE06": 2.75, "r²SCAN": 2.75}, "at the conduction edge, where HSE06 gives that the charge −1": {"HSE06": 2.69, "r²SCAN": 2.84}}}, "reaction_energy_at_mid-gap_eV": {"exchanging atoms with F₂ molecules": {"HSE06": -4.72, "HISS": -4.97, "r²SCAN": -4.8}, "from HF, giving off 1/2 H₂": {"HSE06": -1.81, "HISS": -1.93, "r²SCAN": -1.98}}, "effect on the gap of Si": {"bare, it has a deep level in the gap; with the passivant, it is neutral across the gap": ["HSE06", "HISS", "r²SCAN"]}, "lowest_held_charges_as_the_Fermi_level_rises_through_that_gap": {"bare": {"HSE06": ["0", "−1"], "HISS": ["0", "−1"], "TASK": ["0", "−1"], "r²SCAN": ["0", "−1"]}, "passivated": {"HSE06": ["0"], "HISS": ["0"], "r²SCAN": ["0"]}}, "charge_transition_levels_eV": {"bare": {"+1/0": {"HSE06": -0.12, "HISS": -0.02, "TASK": -0.42, "r²SCAN": -0.3}, "0/−1": {"HSE06": 0.94, "HISS": 1.28, "TASK": 0.77, "r²SCAN": 0.67}}, "passivated": "No deep level was found."}, "agreement_of_the_functionals": {"spread_of_the_binding_energy_at_mid-gap": "0.17 eV, or 3% of HSE06's binding energy", "all_give_the_reaction_with_the_elements_one_sign": true, "all_give_one_effect_on_the_gap": true}, "bare_at_mid-gap_in_HSE06": [{"charge": "0", "net_spin_moment_mu_B": 1, "atoms": [{"atom": "Si7", "bonds_angstrom": {"Si15": 2.347, "Si16": 2.352, "Si8": 2.406}, "bond_angles_degrees": [109.4, 110.2, 110.2], "iao_charge": -0.02, "iao_charge_in_the_clean_stack": 0.1}], "largest_move_of_a_host_atom_angstrom": {"within 5 Å": 0.09, "beyond": 0.06}, "hirshfeld_spins": {"Si7": 0.57}, "hyperfine_couplings_MHz": [{"atom": "Si7", "isotope": "Si-29", "isotropic": -279.4, "principal_values": [-419.2, -210.7, -208.3]}, {"atom": "Si23", "isotope": "Si-29", "isotropic": -45.8, "principal_values": [-49.8, -44.6, -43.0]}, {"atom": "Si24", "isotope": "Si-29", "isotropic": -40.7, "principal_values": [-44.5, -39.6, -38.0]}, {"atom": "Si8", "isotope": "Si-29", "isotropic": -12.8, "principal_values": [-23.3, -8.7, -6.3]}], "localised_orbitals": [{"eV": -0.31, "spin": "up", "filling": 1.0, "share_on_the_near_atoms": 0.57, "largest_shares": {"Si7": 0.3}}, {"eV": 1.17, "spin": "down", "filling": 0.0, "share_on_the_near_atoms": 0.67, "largest_shares": {"Si7": 0.34, "Si8": 0.06}}], "included_correction_for_periodic_images_eV": 0.0}], "passivated_in_HSE06": [{"charge": "0", "net_spin_moment_mu_B": 0, "atoms": [{"atom": "F209", "bonds_angstrom": {"Si7": 1.608}, "iao_charge": -0.53}, {"atom": "Si7", "bonds_angstrom": {"F209": 1.608, "Si15": 2.358, "Si16": 2.385, "Si8": 2.421}, "bond_angles_degrees": [101.4, 108.6, 108.8, 109.5, 110.1, 118.1], "iao_charge": 0.62, "iao_charge_in_the_clean_stack": 0.1}], "new_bonds_angstrom": {"Si7–F209": 1.61}, "largest_move_of_a_host_atom_angstrom": {"within 5 Å": 0.11, "beyond": 0.04}, "included_correction_for_periodic_images_eV": 0.0, "near_atoms_angstrom": {"Si7": [0.17, 0.07, 0.78], "F209": [-0.17, -0.07, -0.78], "Si8": [1.89, 1.78, 0.73], "Si15": [-1.72, 0.87, 1.94], "Si16": [1.03, -1.84, 1.93], "O175": [-2.03, -2.18, -0.35], "O185": [2.11, 2.24, -0.85], "O186": [-0.23, -2.24, -2.28], "Si128": [-1.79, -2.09, -1.96], "O167": [-2.43, -0.71, -2.52], "O146": [2.35, -1.51, -2.34], "O170": [-0.9, 2.67, -2.63], "O161": [-2.71, 2.67, -0.74], "Si116": [1.16, -2.35, -3.08], "Si23": [-0.44, 2.22, 3.38], "Si24": [2.42, -0.56, 3.33], "Si14": [1.02, 3.51, 2.07], "Si11": [3.71, 0.85, 1.94], "O159": [0.13, 0.85, -4.41]}}], "run_times": ["r²SCAN relaxation in our DFT code, 28 runs (207 to 209 atoms): 37 to 885 s each on 16 vCPUs (AMD EPYC, AMD EPYC 9755, AMD EPYC 9R45, Intel Xeon, Intel Xeon 6975P-C).", "search of the defect's forms with the learned potential PET-MAD, 5 runs (207 to 209 atoms): 130 to 282 s each on 16 vCPUs (AMD EPYC, Intel Xeon).", "r²SCAN single point with a search for lower states in our DFT code, 5 runs (207 to 208 atoms): 67 to 303 s each on 16 vCPUs (AMD EPYC).", "r²SCAN rough single points on the proposed forms in our DFT code, 5 runs (207 to 209 atoms): 33 to 100 s each on 16 vCPUs (AMD EPYC, Intel Xeon).", "HSE06 relaxation in our DFT code (208 atoms): 17 s on one H200.", "HSE06 single point with a search for lower states in our DFT code, 3 runs (207 to 208 atoms): 27 to 32 s each on one H200.", "HSE06 relaxation in our DFT code, 4 runs (207 to 208 atoms): 141 to 282 s each on 16 vCPUs (AMD EPYC, Intel Xeon).", "HSE06 single point with a search for lower states in our DFT code, 4 runs (207 to 209 atoms): 27 to 31 s each on one H100.", "HISS single point with a search for lower states in our DFT code (207 atoms): 46 s on one H100.", "HISS single point with a search for lower states in our DFT code, 3 runs (207 to 208 atoms): 41 to 60 s each on one H200.", "TASK single point with a search for lower states in our DFT code, 4 runs (207 to 208 atoms): 72 to 147 s each on 16 vCPUs (AMD EPYC).", "relaxations with a learned potential, and not DFT, 6 runs (208 to 209 atoms): 3 to 13 s each on one shared H100.", "HSE06 single point with a search for lower states in our DFT code (208 atoms): 1,406 s on 16 vCPUs (AMD EPYC 9755).", "HISS single point with a search for lower states in our DFT code (208 atoms): 1,439 s on 16 vCPUs (Intel Xeon).", "r²SCAN relaxation in our DFT code, 7 runs (208 to 209 atoms): 10 to 16 s each on one H100.", "r²SCAN single point with a search for lower states in our DFT code, 3 runs (209 atoms): 10 s each on one H100.", "HSE06 relaxation in our DFT code, 4 runs (209 atoms): 14 to 32 s each on one H100."]}